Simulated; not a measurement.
{"formula": "Ba2Au6ZnBi", "space_group": "C2/m", "property": "orbital make-up of the electronic states", "method": {"name": "r²SCAN, with Löwdin's projections of the states", "program": "our DFT code", "known_error": "In our tests on 61 crystals, our DFT code and VASP agreed within 0.05 eV on a centre and 1 point on a share nine times in ten, but another choice of orbitals often changes a share by 10 to 60% of itself, and typically moves a centre by 0.1 eV, or by 0.3 for an early metal's d and 0.7 for a metal's p."}, "notes": ["Our DFT code projects the states on free atoms' orbitals, made orthogonal by Löwdin's method, and our own script averages over energy, so counts and shares are approximate.", "A shell's centre is the mean energy of the middle 80% of its filled states, over all its element's atoms, and its marks are the means around their 10% and 90% points. Its count includes its share of the bonds, so a formally empty shell has one too.", "In our tests against measurement (in arXiv:1505.05245 and arXiv:2007.11150), r²SCAN put the d states of Zn and Cd 1.6 to 3.2 eV too high.", "Energies are from the Fermi level, and states are counted down to −12 eV, or −17 for Ba 5p, Zn 3d, Bi 6s and Bi 6p. A shell may have gaps between its marks, so its centre is a mean and needn't be a level. Weight in a distant band can pull a mark far out, and the centre too.", "Densities of states are of both spins, and are converged to about 5%, except beside narrow peaks and in dips. Those at the Fermi level are averaged over about 0.1 eV, so beside a steep edge they take in its tail.", "The empty d shell of Ba is projected on for the shares, and not for the counts.", "The d shell of Ba is wide enough to take in part of the neighbours' states, so its weight at the Fermi level can be too high.", "These states are calculated without spin–orbit coupling, which would split Au 5d, Ba 5p and Bi 6p."], "caution": "Some of these results are doubtful; see the notes after them.", "structure": {"cell": {"a": 13.564, "b": 5.59, "c": 9.54, "beta": 133.45}, "sites": [["Ba", "4i", 0.2433, 0, 0.7038], ["Au", "4i", 0.2444, 0, 0.087], ["Au", "8j", 0.0062, 0.2523, 0.7819], ["Zn", "2a", 0, 0, 0], ["Bi", "2d", 0, 0.5, 0.5]], "relaxed_in": "r²SCAN", "starting_structure": "a calculated one from the Alexandria database"}, "values": {"filled_shells": {"Ba 5p": {"electrons_per_atom": 6.0, "centre_eV": -13.99, "lower_mark_eV": -14.1, "upper_mark_eV": -13.8}, "Au 5d": {"electrons_per_atom": 9.8, "centre_eV": -4.49, "lower_mark_eV": -5.9, "upper_mark_eV": -3.2}, "Zn 3d": {"electrons_per_atom": 10.0, "centre_eV": -7.58, "lower_mark_eV": -8.0, "upper_mark_eV": -6.6}, "Bi 6s": {"electrons_per_atom": 1.9, "centre_eV": -11.0, "lower_mark_eV": -11.8, "upper_mark_eV": -4.4}, "Bi 6p": {"electrons_per_atom": 4.0, "centre_eV": -2.8, "lower_mark_eV": -6.2, "upper_mark_eV": -0.6}}, "states_at_the_fermi_level_per_eV_per_atom": 0.32, "mean_states_per_eV_per_atom_in_ranges_from_the_fermi_level": {"−1.5 to 0 eV": 0.34, "−0.3 to 0 eV": 0.31, "0 to 0.3 eV": 0.42, "0 to 1.5 eV": 0.44}, "shares_at_the_fermi_level_percent": {"Ba 5d": 27, "Bi 6p": 14, "Au 5d": 10, "Bi 6s": 1, "the rest": 47}, "states_at_the_fermi_level_per_eV_per_atom_of_its_element": {"Ba 5d": 0.43, "Au 5d": 0.056, "Zn 3d": 0.008, "Bi 6s": 0.024, "Bi 6p": 0.46}}, "ground_state": {"method": "r²SCAN", "program": "our DFT code", "energy_above_hull_meV_per_atom": 121, "magnetic_order": "none"}, "notes_on_the_results": {"notes": ["Within 1.5 eV of the Fermi level the density of states, per eV and atom and averaged over about 0.1 eV, is highest (0.53) at +1.45 eV. Within 1.5 eV of the Fermi level it is lowest (0.29) at −0.60 eV.", "The rest of the states lies in shells that aren't named, such as most elements' outer s, or in no orbital, as between the atoms. At the Fermi level it is so large that the named shells are a poor description. Most metals' empty p shells aren't projected on, so their neighbours' counts and shares take in part of that weight."]}, "run_times": {"this_property": ["Our DFT code, r²SCAN single point with density of states, 2 runs (10 atoms, 7×7×7 k-mesh, 14×14×14 k-mesh for the density of states): 2.5 to 4.0 min each on 16 vCPUs (Intel Xeon).", "Of these, the runs added for the analysis of the shells (methods run: r²SCAN) used 40 vCPU-minutes.", "Of these, the runs added for the analysis of the Fermi level (methods run: r²SCAN) used 65 vCPU-minutes.", "A calculation may also rest on runs that weren't added for it."]}}